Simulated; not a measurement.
{"series": "Binding of NO₃⁻, to give Pd(II) with n × nitrate, at a net charge of +2 − n", "what_changes": "the number of ligands, n", "about": "These values are gathered from the members' own records, and the series may have further members that aren't given here. A pair of members is compared in the methods that have both. The methods disagree on it if two put it in opposite orders, each by more than any stated margin, and it's otherwise too close to tell if one is within that margin. Signs are counted likewise. A percentage is null where the mean size is within the margin. Agreement between methods doesn't show that they're right.", "quantities": [{"quantity": "log₁₀ K of binding, with 12 outer waters", "methods_and_checks": ["Single points in def2-TZVPD and SMD water, with any CCSD(T) in a local approximation (DLPNO) and near its basis limit, on B3LYP-D4's structures and vibrations of the lowest forms that a learned potential proposed, at 25 °C. Any CCSD(T) has ωB97M-V's outer waters. All methods share their arrangements, which scatter by about 6 kJ/mol a solute, so small differences between members may be chance. Against 553 binding constants that were measured, or follow from measured constants, ωB97M-V's values with 12 outer waters were 2.5 powers of ten off on average (50% of their mean size), with a mean error of +1.8. The other methods' average misses were: PBE0-D3(BJ) 3.3, r²SCAN-D4 2.9, CCSD(T) 2.5 (on 131). Between like-charged cases that differ only in the ion or the ligand, the 2741 changes were off by 67% of their measured mean size, and 92% of the 1754 of a power of ten or more had the right sign. Within one oxidation state, the 2708 changes were off by 67% of their measured mean size, and 92% of the 1736 of a power of ten or more had the right sign. The check of ωB97M-V, whose marks were 2 powers of ten, 50% and 85%, was missed."], "members": [{"member": "n = 1", "note": "[Pd(H₂O)₄]²⁺ + NO₃⁻ ⇌ [Pd(NO₃)(H₂O)₃]⁺ + H₂O. Its record lists a doubt.", "ωB97M-V": 1.0, "PBE0-D3(BJ)": 1.4, "r²SCAN-D4": 2.3, "CCSD(T)": 2.6}, {"member": "n = 2", "note": "[Pd(NO₃)(H₂O)₃]⁺ + NO₃⁻ ⇌ [Pd(NO₃)₂(H₂O)₂] + H₂O.", "ωB97M-V": 2.0, "PBE0-D3(BJ)": 1.8, "r²SCAN-D4": 3.4, "CCSD(T)": 2.8}], "agreement": {"margin": 0.5, "all methods": {"on_each_member's_sign": {"agree": 2, "disagree": 0}, "on_each_pair's_order": {"agree": 0, "disagree": 0, "too_close_to_tell": 1}}, "PBE0-D3(BJ) against ωB97M-V": {"on_each_member's_sign": {"agree": 2, "disagree": 0}, "on_each_pair's_order": {"agree": 0, "disagree": 0, "too_close_to_tell": 1}, "mean_difference": 0.1, "mean_absolute_difference_as_percent_of_the_mean_size": 20.0, "mean_absolute_difference_in_changes_between_members_as_percent_of_their_mean_size": 60.0}, "r²SCAN-D4 against ωB97M-V": {"on_each_member's_sign": {"agree": 2, "disagree": 0}, "on_each_pair's_order": {"agree": 1, "disagree": 0}, "mean_difference": 1.35, "mean_absolute_difference_as_percent_of_the_mean_size": 90.0, "mean_absolute_difference_in_changes_between_members_as_percent_of_their_mean_size": 10.0}, "CCSD(T) against ωB97M-V": {"on_each_member's_sign": {"agree": 2, "disagree": 0}, "on_each_pair's_order": {"agree": 0, "disagree": 0, "too_close_to_tell": 1}, "mean_difference": 1.2, "mean_absolute_difference_as_percent_of_the_mean_size": 80.0, "mean_absolute_difference_in_changes_between_members_as_percent_of_their_mean_size": 80.0}}}, {"quantity": "log₁₀ K of binding, with no outer waters", "methods_and_checks": ["Single points in def2-TZVPD and SMD water, with any CCSD(T) in a local approximation (DLPNO) and near its basis limit, on B3LYP-D4's structures and vibrations of the lowest forms that a learned potential proposed, at 25 °C. Each species' form was chosen by ωB97M-V, allowing for outer waters, and so needn't be its lowest without them, or in another method. Against 553 binding constants that were measured, or follow from measured constants, ωB97M-V's values with no outer waters were 9.3 powers of ten off on average (185% of their mean size), with a mean error of +9.3. The other methods' average misses were: PBE0-D3(BJ) 10.0, r²SCAN-D4 10.1, LC-ωPBE-D3(BJ) 10.4, CCSD(T) 9.1 (on 188). Between like-charged cases that differ only in the ion or the ligand, the 2741 changes were off by 121% of their measured mean size, and 93% of the 1754 of a power of ten or more had the right sign. Within one oxidation state, the 2708 changes were off by 120% of their measured mean size, and 93% of the 1736 of a power of ten or more had the right sign. The check of ωB97M-V, whose marks were 2 powers of ten, 50% and 85%, was missed."], "members": [{"member": "n = 1", "note": "[Pd(H₂O)₄]²⁺ + NO₃⁻ ⇌ [Pd(NO₃)(H₂O)₃]⁺ + H₂O. Its record lists a doubt.", "ωB97M-V": 4.9, "PBE0-D3(BJ)": 5.4, "r²SCAN-D4": 7.4, "LC-ωPBE-D3(BJ)": 4.5, "CCSD(T)": 6.6}, {"member": "n = 2", "note": "[Pd(NO₃)(H₂O)₃]⁺ + NO₃⁻ ⇌ [Pd(NO₃)₂(H₂O)₂] + H₂O.", "ωB97M-V": 1.8, "PBE0-D3(BJ)": 2.7, "r²SCAN-D4": 4.3, "LC-ωPBE-D3(BJ)": 1.5, "CCSD(T)": 2.6}], "agreement": {"margin": 0.5, "all methods": {"on_each_member's_sign": {"agree": 2, "disagree": 0}, "on_each_pair's_order": {"agree": 1, "disagree": 0}}, "PBE0-D3(BJ) against ωB97M-V": {"on_each_member's_sign": {"agree": 2, "disagree": 0}, "on_each_pair's_order": {"agree": 1, "disagree": 0}, "mean_difference": 0.7, "mean_absolute_difference_as_percent_of_the_mean_size": 20.9, "mean_absolute_difference_in_changes_between_members_as_percent_of_their_mean_size": 12.9}, "r²SCAN-D4 against ωB97M-V": {"on_each_member's_sign": {"agree": 2, "disagree": 0}, "on_each_pair's_order": {"agree": 1, "disagree": 0}, "mean_difference": 2.5, "mean_absolute_difference_as_percent_of_the_mean_size": 74.6, "mean_absolute_difference_in_changes_between_members_as_percent_of_their_mean_size": 0.0}, "LC-ωPBE-D3(BJ) against ωB97M-V": {"on_each_member's_sign": {"agree": 2, "disagree": 0}, "on_each_pair's_order": {"agree": 1, "disagree": 0}, "mean_difference": -0.35, "mean_absolute_difference_as_percent_of_the_mean_size": 10.4, "mean_absolute_difference_in_changes_between_members_as_percent_of_their_mean_size": 3.2}, "CCSD(T) against ωB97M-V": {"on_each_member's_sign": {"agree": 2, "disagree": 0}, "on_each_pair's_order": {"agree": 1, "disagree": 0}, "mean_difference": 1.25, "mean_absolute_difference_as_percent_of_the_mean_size": 37.3, "mean_absolute_difference_in_changes_between_members_as_percent_of_their_mean_size": 29.0}}}, {"quantity": "the product's shortest bond from the centre to that ligand, in Å", "methods_and_checks": ["B3LYP-D4 in C-PCM water, with no outer waters. Each species' form was chosen by ωB97M-V, allowing for outer waters, and so needn't be its lowest without them, or in another method."], "members": [{"member": "n = 1", "note": "In [Pd(NO₃)(H₂O)₃]⁺.", "B3LYP-D4": 2.009}, {"member": "n = 2", "note": "In [Pd(NO₃)₂(H₂O)₂].", "B3LYP-D4": 2.027}]}]}